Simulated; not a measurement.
{"formula": "CuP2O6", "space_group": "C2/c", "property": "relaxed structure and formation energy", "method": {"name": "r²SCAN", "program": "dft", "known_error": "On oxides and halides in our tests, it missed measured formation enthalpies by 0.07 eV per atom and volumes by 1% on average. Its competing phases and elements may have used any of our builds. Put on one zero, their energies agreed within 0.13 meV per atom in nine of ten, but about one magnetic run in fifty ended in another state."}, "notes": ["The hull is built from a list of measured and predicted phases of these elements, in the same method. Most of those were relaxed by a learned potential and then loosely by DFT, which in a few left the potential's cell as it was.", "In our tests the cohesive energies of 22 transition metals missed by 0.4 eV per atom on average, and a compound carries its elements' errors in proportion.", "A label such as O1 counts that element's sites, in the structure's order.", "A crystal with this formula and space group has been made, but this one began from another, predicted structure, and needn't have the same arrangement of atoms.", "The formation energy is relative to fcc Cu, black P (measured enthalpies usually start from red P or else from white P, which lies higher) and O₂ molecules.", "The relaxed crystal is itself among the listed phases, one from the Materials Project.", "r²SCAN can choose the wrong magnetic order, or give one to a crystal that really has none."], "caution": "Some of these results are doubtful; see the notes after them.", "values": {"formation_energy_eV_per_atom": -1.958, "energy_above_hull_meV_per_atom": 14, "cohesive_energy_eV_per_atom": 5.04, "band_gap_eV": 0.92, "gap_is_direct": false, "least_direct_gap_eV": 1.09, "density_g_per_cm3": 3.61, "volume_Å3_per_atom": 11.31, "magnetic_order": "antiferromagnetic", "kind_of_order_is_decided_in_this_method": false, "net_moment_μB_per_formula_unit": 0.0, "dimensions_of_bonding": 3, "is_polar": false, "nearest_neighbours_Å": {"P–O": 1.48, "Cu–O": 1.92}, "neighbours": {"Cu": "6 O (2 at 1.92, 2 at 2.06 and 2 at 2.25 Å) [CuO₆ octahedron, uneven bonds, angles 82 to 103°]", "P": "4 O at 1.48 to 1.60 Å", "O1": "1 P at 1.51 Å and 2 Cu at 1.92 and 2.25 Å", "O2": "1 P at 1.48 Å and 1 Cu at 2.06 Å (P–O–Cu 145°)", "O3": "2 P at 1.59 and 1.60 Å (138° apart)"}, "shortest_distances_of_other_pairs_Å": {"Cu–Cu": 3.16}, "lowest_mixture_of_other_formulas": [{"formula": "CuP4O11", "space_group": "P-1", "share_of_atoms": 0.593, "formation_energy_eV_per_atom": -2.038, "structure_is_from": "the Materials Project"}, {"formula": "Cu2P2O7", "space_group": "C2/c", "share_of_atoms": 0.407, "formation_energy_eV_per_atom": -1.811, "structure_is_from": "the Materials Project"}], "energy_above_that_mixture_meV_per_atom": -13}, "structure": {"cell": {"a": 9.923, "b": 8.854, "c": 4.956, "beta": 110.79}, "sites": [["Cu", "4e", 0, 0.1109, 0.25], ["P", "8f", 0.2144, 0.4068, 0.2427], ["O", "8f", 0.1228, 0.0803, 0.6453], ["O", "8f", 0.1483, 0.2554, 0.1827], ["O", "8f", 0.153, 0.4927, 0.4586]], "relaxed_in": "r²SCAN", "before_relaxation": {"source": "a calculated one from the Materials Project", "space_group": "C2/c", "cell": {"a": 10.123, "b": 9.194, "c": 4.946, "beta": 110.98}, "sites": [["Cu", "4e", 0, 0.1266, 0.25], ["P", "8f", 0.2121, 0.4086, 0.2559], ["O", "8f", 0.1269, 0.0829, 0.635], ["O", "8f", 0.1397, 0.2664, 0.165], ["O", "8f", 0.1544, 0.4782, 0.4913]]}}, "notes_on_the_results": {"notes": ["DFT reaches this structure both by itself and after a learned potential has taken the relaxation's first steps. No distortion of lower symmetry was looked for, except any that an order of spins or orbitals brings, so the crystal may be unstable against one.", "The lowest orders that were compared lie within 1 meV per magnetic atom of each other, so in this method the crystal would order only below about 10 K, if at all, unless other pairs of spins couple more strongly.", "Through its 6 O, Cu shares edges with 2 Cu, and corners with 6 P. Through its 4 O, P shares corners with 3 Cu and 2 P (P–O–P 138°).", "The crystal lies 14 meV per atom above another structure of this formula, a measured one (COD 1007060) in space group C2/c too but with its atoms arranged differently. That structure has a formation energy of −1.973 eV per atom and 11.9 Å³ per atom, and is listed with 36 atoms in its primitive cell. On its own mesh of k-points, that structure's gap is 1.7 eV in r²SCAN (a full calculation may find another magnetic order, and a gap that differs by about 1 eV).", "The magnetic order is undecided, since the lowest states are too close to rank with confidence.", "The gap depends on the order: in r²SCAN and on the same k-points, another state, with a net moment of 1.0 μB per formula unit, has a gap that is 0.26 eV narrower.", "The band gap is indirect, from the zone-boundary point k = (1, 0, 0) to Γ. The least direct gap lies at the zone-boundary point k = (1, 0, 0). Here k is in the reciprocal axes of the conventional cell.", "Without a U, the gap in r²SCAN of a compound with moments on an open d shell can be several times too narrow."]}, "run_times": {"relaxation_and_ground_state": ["The learned potential PET-MAD, first guess at the structure, which DFT may not use (18 atoms): 18 s on 4 vCPUs (AMD EPYC).", "r²SCAN single point, 15 runs: from 8 s (18 atoms, 48 k-points, spin-polarised) to 72 s (18 atoms, 240 k-points, spin-polarised) on 4 vCPUs, summing to 7.3 min.", "r²SCAN single point, 4 runs (spin-polarised, light settings): from 3 s (18 atoms, 96 k-points) to 14 s (36 atoms, 48 k-points) on 16 vCPUs (AMD EPYC), summing to 39 s.", "r²SCAN single point (36 atoms, 48 k-points, spin-polarised, light settings): 3 s on one H100 GPU.", "r²SCAN relaxation, 2 runs (18 atoms, spin-polarised): 27 s (96 k-points, 8 steps) and 31 s (45 k-points, 7 steps) on 4 vCPUs (AMD EPYC).", "r²SCAN single point with band energies, 2 runs (18 atoms, 196 k-points, spin-polarised): 48 s (bands at 37 k-points) and 2.7 min (bands at 185 k-points) on 4 vCPUs.", "Together these used 59 vCPU-minutes and 3 s of an H100."]}}